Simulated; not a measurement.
{"formula": "Th3N4", "space_group": "R-3m", "property": "relaxed structure and ground state", "method": {"name": "r²SCAN", "program": "dft", "spin_orbit_shift_from": {"band gap": "r²SCAN+SOC", "formation energy": "r²SCAN+SOC"}, "in_general": "The crystal is relaxed with density functional theory in a plane-wave PAW code, using r²SCAN, a meta-GGA functional, with spin. DFT starts from a learned potential's guess (PET-MAD or PET-OMat) where that lies near the starting structure, and from the starting structure too where the guess goes far. A few collinear magnetic orders are tried wherever a moment survives, and the relaxation keeps the starting symmetry unless such an order lowers it. All this is at 0 K, for perfectly ordered crystals, without zero-point energy, spin–orbit coupling, a Hubbard U or long-range dispersion forces."}, "notes": ["Thorium has no stable isotope, so this crystal is radioactive."], "values": {"volume_Å3_per_atom": 17.0, "density_g_per_cm3": 10.5, "formation_energy_eV_per_atom": -1.84, "cohesive_energy_eV_per_atom": 7.12, "band_gap_eV": 1.78, "least_direct_gap_eV": 2.21, "formation_energy_with_spin_orbit_eV_per_atom": -1.841, "band_gap_with_spin_orbit_eV": 1.69, "magnetic_order": "none"}, "structure": {"cell": {"a": 3.874, "c": 27.468}, "sites": [["Th", "3a", 0, 0, 0], ["Th", "6c", 0, 0, 0.2219], ["N", "6c", 0, 0, 0.1325], ["N", "6c", 0, 0, 0.377]], "relaxed_in": "r²SCAN", "starting_structure": "a measured one from the Crystallography Open Database", "before_relaxation": {"space_group": "R-3m", "cell": {"a": 3.875, "c": 27.39}, "sites": [["Th", "3a", 0, 0, 0], ["Th", "6c", 0, 0, 0.2221], ["N", "6c", 0, 0, 0.132], ["N", "6c", 0, 0, 0.3766]]}}, "measured": ["Measured at an unlisted temperature: a = 3.875 Å and c = 27.390 Å (Bowman and Arnold, Acta Crystallographica B 27, 243, 1971; COD 2107066). The relaxed volume is 0.2% larger. In the measured cell, the relaxed fractional coordinates put every atom within 0.02 Å of its measured place."], "notes_on_the_results": {"notes": ["Relaxed Th₃N₄: space group R-3m, 7 atoms in the primitive cell, 17.00 Å³ per atom, 10.50 g/cm³", "Neighbours: Th1 has 6 N at 2.54 Å and 12 Th (6 at 3.79 and 6 at 3.87 Å) [ThN₆ octahedron, angles 80 to 100°]. Th2 has 7 N (3 at 2.31, 1 at 2.45 and 3 at 2.91 Å) and 12 Th (3 at 3.77, 3 at 3.79 and 6 at 3.87 Å). N1 has 4 Th (3 at 2.31 and 1 at 2.45 Å). N2 has 6 Th (3 at 2.54 and 3 at 2.91 Å).", "Formation energy: −1.840 eV per atom, from fcc Th (space group Fm-3m) and N₂ molecules.", "Cohesive energy: 7.12 eV per atom, from free atoms. The elements' own are Th 5.94, N 4.79. Th's measured enthalpy of sublimation is 6.2 eV (the OECD NEA's Chemical Thermodynamics). The method's error in an element's own can carry over to a compound's. The calculated values leave out spin–orbit coupling, which hardly changes the cohesive energy of this crystal. That estimate combines the change in its formation energy with those in the elements' own cohesive energies.", "Magnetism: no moments survive from a start with parallel spins.", "Band gap (r²SCAN): 1.78 eV, indirect, from a point near k = (0.31, 0.35, 0.81) to the zone-boundary point k = (0, 0.5, 1). The least direct gap is 2.21 eV, at a point near k = (0.29, 0.35, 1). Here k is in the reciprocal axes of the conventional cell.", "Band gap in r²SCAN, with spin–orbit coupling: 1.69 eV, against 1.78 eV without it. With it the least direct gap is 2.11 eV.", "In r²SCAN the coupling lowers the formation energy by 0.001 eV per atom, to −1.841."]}, "run_times": {"this_calculation": ["r²SCAN single point, 3 runs (7 atoms): from 5 s (64 k-points) to 8 s (432 k-points) on 4 vCPUs (AMD EPYC), summing to 20 s.", "r²SCAN relaxation (7 atoms, 100 k-points, 7 steps): 10 s on 4 vCPUs (AMD EPYC).", "r²SCAN single point with band energies, 3 runs (7 atoms, 100 k-points): from 7 s (bands at 19 k-points) to 8 s (bands at 46 k-points) on 4 vCPUs (AMD EPYC), summing to 23 s.", "r²SCAN+SOC single point with band energies (7 atoms, 64 k-points, bands at 12 k-points): 11 s on 4 vCPUs (AMD EPYC).", "Together these used 4.3 vCPU-minutes."]}}